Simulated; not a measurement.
{"formula": "La5Ag4Sn", "space_group": "P4/mmm", "property": "relaxed structure and formation energy", "method": {"name": "r²SCAN", "program": "dft", "known_error": "On alloys and other crystals with few anions or none in our tests, it missed measured formation enthalpies by 0.05 eV per atom and volumes by 1.5% on average. Its competing phases and elements may have used any of our builds. Put on one zero, their energies agreed within 0.13 meV per atom in nine of ten, but about one magnetic run in fifty ended in another state."}, "notes": ["A learned potential took the relaxation's first steps, and DFT finished it. No distortion of lower symmetry was looked for, except any that an order of spins or orbitals brings, so the crystal may be unstable against one.", "The values with spin–orbit coupling rest on a further run, with no atom moved and the spins started along c. All the others leave it out.", "The hull is built from a list of measured and predicted phases of these elements, in the same method. Most of those were relaxed by a learned potential and then loosely by DFT, which in a few left the potential's cell as it was.", "In our tests the cohesive energies of 22 transition metals missed by 0.4 eV per atom on average, and a compound carries its elements' errors in proportion.", "The states at the Fermi level are averaged over about 0.1 eV.", "A label such as La1 counts that element's sites, in the structure's order.", "The formation energy is relative to double hcp La, fcc Ag and grey Sn.", "Our list of phases has no other structure of this formula, so none was compared.", "r²SCAN puts grey tin, the reference for Sn, about 0.1 eV per atom too far below white tin, the metal (against the real difference in Mehl et al., arXiv:2010.07168). So a metal's formation energy can be about 0.1 eV too high for each Sn atom, as our fit to measured intermetallics also finds, with a wide scatter. That changes its energy above the hull only where elemental Sn is a competing phase."], "caution": "Some of these results are doubtful; see the notes after them.", "values": {"formation_energy_eV_per_atom": -0.369, "energy_above_hull_meV_per_atom": 57, "cohesive_energy_eV_per_atom": 3.81, "band_gap_eV": 0.0, "states_at_fermi_level_per_eV_per_atom": 0.84, "unenhanced_sommerfeld_coefficient_mJ_per_K2_per_mol_of_atoms": 1.97, "density_g_per_cm3": 7.29, "volume_Å3_per_atom": 28.34, "magnetic_order": "ferromagnetic", "kind_of_order_is_decided_in_this_method": false, "net_moment_μB_per_formula_unit": 0.67, "formation_energy_with_spin_orbit_eV_per_atom": -0.371, "band_gap_with_spin_orbit_eV": 0.0, "states_at_fermi_level_with_spin_orbit_per_eV_per_atom": 0.83, "dimensions_of_bonding": 3, "is_polar": false, "nearest_neighbours_Å": {"La–Ag": 3.25, "La–Sn": 3.41}, "neighbours": {"La1": "8 Ag at 3.31 Å and 6 La (4 at 3.79 and 2 at 3.85 Å)", "La2": "8 Ag (4 at 3.25 and 4 at 3.30 Å) and 6 La (4 at 3.79, 1 at 3.85 and 1 at 3.89 Å)", "La3": "4 Ag at 3.38 Å, 4 Sn at 3.41 Å and 5 La (4 at 3.79 and 1 at 3.89 Å)", "Ag1": "8 La (4 at 3.30 and 4 at 3.31 Å) and 6 Ag (1 at 3.75, 4 at 3.79 and 1 at 3.88 Å)", "Ag2": "8 La (4 at 3.25 and 4 at 3.38 Å) and 5 Ag (1 at 3.75 and 4 at 3.79 Å)", "Sn": "8 La at 3.41 Å"}, "shortest_distances_of_other_pairs_Å": {"Sn–Sn": 3.79}, "lowest_mixture_of_other_formulas": [{"formula": "LaAg", "space_group": "Pnma", "share_of_atoms": 0.667, "formation_energy_eV_per_atom": -0.268, "structure_is_by_analogy": true}, {"formula": "La4Sn3", "space_group": "I-43d", "share_of_atoms": 0.233, "formation_energy_eV_per_atom": -0.931, "structure_is_by_analogy": true}, {"formula": "LaAg2", "space_group": "Imma", "share_of_atoms": 0.1, "formation_energy_eV_per_atom": -0.3, "structure_is_from": "the Materials Project"}], "energy_above_that_mixture_meV_per_atom": 57}, "structure": {"cell": {"a": 3.794, "c": 19.683}, "sites": [["La", "1a", 0, 0, 0], ["La", "2g", 0, 0, 0.1958], ["La", "2g", 0, 0, 0.3934], ["Ag", "2h", 0.5, 0.5, 0.0985], ["Ag", "2h", 0.5, 0.5, 0.2892], ["Sn", "1d", 0.5, 0.5, 0.5]], "relaxed_in": "r²SCAN", "before_relaxation": {"source": "a calculated one from the Alexandria database", "space_group": "P4/mmm", "cell": {"a": 3.807, "c": 19.649}, "sites": [["La", "1a", 0, 0, 0], ["La", "2g", 0, 0, 0.1966], ["La", "2g", 0, 0, 0.3952], ["Ag", "2h", 0.5, 0.5, 0.0988], ["Ag", "2h", 0.5, 0.5, 0.2918], ["Sn", "1d", 0.5, 0.5, 0.5]]}}, "notes_on_the_results": {"notes": ["The magnetic order is undecided, since a rougher run with opposed spins, which are slight within the atomic spheres, ended near or below parallel spins and wasn't followed up. DFT often gives a metal weak moments that the real one lacks, so this one's may not be real."]}, "run_times": {"relaxation_and_ground_state": ["The learned potential PET-MAD, first guess at the structure, which DFT may not use (10 atoms): 12 s on 4 vCPUs (AMD EPYC).", "r²SCAN single point, 11 runs (10 atoms): from 17 s (162 k-points, light settings) to 3.1 min (128 k-points, spin-polarised, light settings) on 4 vCPUs (Intel Xeon), summing to 8.6 min.", "r²SCAN single point, 7 runs (spin-polarised): from 20 s (20 atoms, 81 k-points, light settings) to 85 s (20 atoms, 200 k-points) on 16 vCPUs (Intel Xeon), summing to 4.5 min.", "r²SCAN relaxation (10 atoms, 128 k-points, 5 steps): 37 s on 4 vCPUs (Intel Xeon).", "r²SCAN relaxation, 2 runs (spin-polarised, 5 steps): 59 s (10 atoms, 400 k-points) and 2.9 min (20 atoms, 200 k-points) on 16 vCPUs (Intel Xeon).", "r²SCAN single point with band energies (10 atoms, 400 k-points, bands at 111 k-points, spin-polarised): 28 s on 16 vCPUs (AMD EPYC).", "r²SCAN single point with density of states (10 atoms, 98 k-points, 784-point k-mesh for the density of states, spin-polarised): 26 s on 16 vCPUs (Intel Xeon).", "r²SCAN+SOC single point with density of states (10 atoms, 98 k-points, 784-point k-mesh for the density of states): 90 s on 16 vCPUs (Intel Xeon).", "Together these used 3.5 vCPU-hours."]}}